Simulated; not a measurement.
{"formula": "KCuFeS2", "space_group": "I-4m2", "property": "band gap", "method": {"name": "HSE06, without phonons or spin–orbit coupling", "program": "dft", "known_error": "In our tests on 44 magnetic insulators of 3d metals, HSE06 missed the measured gap, mostly an edge of absorption, by 0.7 eV on average, and was usually too wide."}, "notes": ["Whether the gap is direct is judged in the zone of the magnetic cell, which is twice as large as the crystal's primitive cell and folds its bands.", "HSE06 can open a false gap in a magnetic chalcogenide, pnictide or intermetallic compound of V, Cr, Fe, Co or Ni that is really a metal, or make a real gap far too wide: in one of our tests three times the measured one.", "The remaining notes are on the crystal's structure and ground state.", "r²SCAN's large moments can open a gap in a chalcogenide or pnictide of Fe, Co or Ni that is really a metal, as FeSe is, though a real gap may also be over twice as wide.", "r²SCAN can choose the wrong magnetic order, or give one to a crystal that really has none."], "caution": "The crystal's structure or ground state is in some doubt; see the notes after the results.", "structure": {"cell": {"a": 3.897, "c": 13.057}, "sites": [["K", "2a", 0, 0, 0], ["Cu", "2c", 0, 0.5, 0.25], ["Fe", "2d", 0, 0.5, 0.75], ["S", "4e", 0, 0, 0.3514]], "relaxed_in": "r²SCAN", "starting_structure": "a calculated one from the Alexandria database"}, "values": {"band_gap_eV": 2.19, "gap_type": "indirect", "least_direct_gap_eV": 2.74}, "ground_state": {"method": "r²SCAN", "program": "dft", "energy_above_hull_meV_per_atom": 50, "band_gap_eV": 0.3, "magnetic_order": "antiferromagnetic"}, "notes_on_the_results": {"notes": ["The remaining notes are on the crystal's structure and ground state.", "In its magnetic order, a distortion strains the crystal by up to 0.3%, which is averaged out in the structure that is given."]}, "run_times": {"this_property": ["HSE06 single point with band energies (10 atoms, 36 k-points, bands at 7 k-points, spin-polarised): 53 s on 16 vCPUs (AMD EPYC)."]}}